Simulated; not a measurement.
{"material": "amorphous SiO₂/largely crystalline HfO₂ with an oxide layer of 50% Pb and 50% Ti", "family": "dipole layers between amorphous silica and largely crystalline hafnia", "design": {"dopant": "Ti", "codopant": "Pb", "share": 50}, "added_cations_1e14_per_cm2": {"Pb": 3.63, "Ti": 3.63}, "method": "Learned potentials made this structure. NEP89 quenched the two films, and PET-MAD relaxed them, and then, with every mass set to 25 u, melted the middle of the stack at 5000 K, held it at 3200 K for 4.5 ps, cooled it to 1400 K in 9 ps and then to 100 K, and relaxed it. r²SCAN at 500 eV (PAW, Γ point, dipole correction) then relaxed it for up to 12 steps, towards 0.12 eV/Å. Atoms tagged 0 stayed where the potentials put them, and those tagged 2 moved as one body. The undoped stacks' and crystalline oxides' values were calculated beforehand in the DFT code, with the same PAW files. A threshold shift is the vacuum step of a blank, which is the same stack with a layer of HfO₂, less this stack's.", "check_against_measurements": "This method missed its check: for six elements, differences between mean shifts were 0.32 V off, where 0.25 was allowed and predicting no change gives 0.44. That supports a large change's direction, and not its size. The other quantities are unchecked. No measured shift was compared for Pb. Measured with Ti alone, in other stacks: about +0.25 V for 1 nm of its oxide (Maeng et al., Applied Physics Letters 96, 082905, 2010).", "limits": "There is no silicon channel, gate metal or fixed charge, and the layer was put at the interface by hand. The potentials have no explicit long-range electrostatics. PET-MAD's energies favour large dipoles more than r²SCAN's do, so it probably exaggerates differences between layers. The slab's free faces can set its gap. The melt's height is fixed by an assumed volume for each oxide, which the added thickness mostly repeats.", "note": "This is one small glass. Its step scatters from glass to glass by 0.6 to 1.2 V, depending on the layer, so only the mean of many is a prediction. A state's shares are as the DFT code divides it among the atoms, and another division would give other shares.", "zero_of_the_shifts": "The blank only adds HfO₂ to HfO₂, which should shift nothing, yet its vacuum step lies 0.26 ± 0.05 V from that of the stack with no layer, for an unknown cause. So the zero of these shifts is unsure by about that much, and those from the blank were mostly more negative than the measured ones.", "threshold_shift_of_all_cells_V": {"mean": -0.456, "standard_error": 0.061, "cells": 127, "mean_from_the_stack_with_no_layer": -0.196}, "r2SCAN": {"vacuum_step_hafnia_less_silica_eV": -0.219, "slab_gap_eV": 2.648, "highest_filled_state_shares": {"O": 0.95, "Si": 0.0, "Hf": 0.05, "Pb": 0.0, "Ti": 0.0}, "lowest_empty_state_shares": {"O": 0.19, "Si": 0.0, "Hf": 0.03, "Pb": 0.01, "Ti": 0.77}, "threshold_shift_V": -1.17, "largest_force_left_eV_per_angstrom": 0.1, "dopants": {"Pb": {"effective_coordination_number": 2.82, "oxygen_bond_angstrom": 2.265, "share_of_its_oxygens_on_Si": 0.33, "share_of_its_oxygens_on_Hf": 0.56}, "Ti": {"effective_coordination_number": 4.43, "oxygen_bond_angstrom": 1.879, "share_of_its_oxygens_on_Si": 0.18, "share_of_its_oxygens_on_Hf": 0.76}}, "Si_O_Si_bridges": 45, "oxygens_on_one_Si": 6, "O_O_bonds": 0}, "structure_from_the_learned_potentials": {"cell_angstrom": [10.5, 10.5, 29.0], "elements": "O O O Si O O Si Si O O O O O O Si O O Si Si O O O Si O O Si Si Si Si O O O Si Si O O O O O O O O O Si O Si O O O O O O Si Si Si O Si O Si O Si O O Si O Si Si O O O O O O O Hf O O O Hf O O O Hf O O O O Hf Hf Hf O Hf Hf Hf O Hf Hf O Hf O Hf Hf O O O Hf Hf O O O O O Hf O O O Hf O O O Hf Hf O Hf O Hf Hf O O O O O O O O O Hf O O O O O O O O Pb O Ti Ti O Pb O O O Ti Pb O Pb Ti O O O O O", "tags": "00101011101100111000011000001111010101111000110011001100011111110000110021212221121112122211212111211121221221111212221222212111111222112222121211111111111111111111", "positions_angstrom": [[1.993, 1.491, 8.739], [4.124, 2.274, 7.342], [7.311, 8.607, 12.262], [9.264, 4.665, 5.818], [0.559, 7.95, 10.159], [5.684, 2.677, 5.311], [4.724, 10.117, 9.383], [4.412, 4.439, 12.16], [1.694, 9.378, 11.989], [8.797, 4.752, 7.372], [8.754, 0.315, 12.59], [1.489, 5.736, 9.419], [2.145, 7.383, 7.802], [10.11, 0.345, 8.494], [5.84, 5.634, 9.88], [8.437, 9.332, 14.704], [3.331, 3.673, 9.548], [0.971, 0.713, 7.732], [4.201, 2.12, 5.736], [4.209, 0.537, 5.374], [8.827, 8.846, 5.827], [4.215, 2.789, 12.228], [8.672, 10.351, 9.091], [0.707, 1.694, 6.449], [6.186, 9.282, 5.807], [2.077, 8.446, 6.569], [9.853, 7.606, 6.137], [4.667, 9.713, 6.195], [4.804, 1.374, 11.626], [8.582, 3.977, 15.187], [5.702, 4.712, 11.223], [6.568, 4.725, 8.769], [0.854, 7.152, 8.767], [9.442, 3.714, 11.155], [7.365, 2.613, 7.441], [4.312, 6.051, 9.425], [4.688, 10.034, 7.783], [3.44, 9.382, 10.045], [9.458, 5.174, 11.812], [3.902, 7.893, 12.207], [3.93, 0.173, 12.293], [10.065, 7.369, 7.764], [2.804, 2.816, 5.163], [7.881, 3.848, 8.359], [4.734, 1.158, 10.002], [7.886, 1.34, 11.67], [1.689, 9.894, 7.174], [1.978, 3.761, 7.44], [0.355, 2.95, 11.237], [6.762, 6.925, 10.213], [3.549, 8.567, 5.894], [7.71, 10.076, 7.831], [3.289, 9.293, 11.672], [2.953, 5.229, 9.883], [2.926, 2.761, 8.309], [8.186, 3.61, 5.144], [1.425, 3.113, 6.055], [6.003, 9.405, 10.064], [8.568, 9.274, 13.077], [8.551, 8.968, 9.967], [7.152, 8.426, 10.632], [8.1, 0.991, 10.101], [6.332, 1.232, 12.118], [0.708, 8.1, 11.781], [9.304, 6.249, 5.401], [7.235, 2.443, 5.819], [7.643, 9.903, 6.22], [7.726, 0.898, 5.528], [8.814, 3.615, 9.641], [3.06, 5.127, 11.524], [0.268, 4.088, 5.484], [0.856, 7.983, 5.586], [8.253, 4.829, 23.803], [0.494, 4.042, 16.962], [1.709, 3.077, 23.427], [1.82, 9.174, 17.178], [8.251, 1.33, 23.799], [0.237, 10.078, 22.042], [9.624, 8.327, 22.328], [4.124, 1.705, 20.133], [9.423, 8.346, 20.13], [0.235, 3.079, 22.04], [2.985, 7.506, 16.49], [9.237, 1.384, 20.149], [9.497, 6.55, 18.3], [2.96, 10.084, 21.844], [4.259, 8.07, 20.151], [1.71, 10.078, 23.429], [1.71, 6.576, 23.423], [6.96, 6.577, 23.431], [4.933, 8.136, 16.436], [2.722, 3.165, 19.675], [4.376, 8.329, 22.325], [0.382, 8.196, 18.549], [3.004, 8.33, 23.795], [8.313, 10.062, 19.688], [7.947, 6.624, 19.738], [1.548, 8.129, 20.028], [6.956, 3.077, 23.428], [9.852, 8.401, 12.612], [7.85, 2.987, 19.775], [1.477, 0.715, 17.165], [0.561, 1.328, 23.855], [8.942, 3.544, 18.125], [3.004, 4.827, 23.793], [9.623, 1.328, 22.328], [8.6, 10.419, 16.416], [5.812, 8.331, 23.856], [5.486, 3.076, 22.037], [2.847, 8.09, 14.557], [6.811, 1.046, 19.95], [7.817, 1.726, 16.336], [5.416, 8.422, 18.542], [2.962, 6.579, 21.839], [4.072, 6.617, 18.138], [5.488, 6.579, 22.041], [4.371, 1.327, 22.328], [0.563, 4.83, 23.853], [9.348, 4.806, 20.185], [8.211, 10.078, 21.844], [6.959, 10.078, 23.427], [9.622, 4.828, 22.328], [8.254, 8.328, 23.801], [5.344, 4.872, 18.364], [0.563, 8.325, 23.854], [2.8, 6.611, 19.756], [2.256, 3.895, 16.053], [4.693, 10.295, 18.171], [1.526, 6.63, 17.865], [3.475, 3.803, 17.849], [6.122, 2.909, 18.385], [8.21, 6.578, 21.845], [0.238, 6.577, 22.034], [5.812, 4.828, 23.852], [5.785, 4.81, 16.36], [1.42, 4.786, 19.693], [4.375, 4.827, 22.323], [5.81, 1.327, 23.854], [2.957, 3.073, 21.84], [3.002, 1.329, 23.803], [4.082, 4.829, 20.154], [8.208, 3.081, 21.843], [9.885, 9.97, 18.008], [5.49, 10.079, 22.035], [6.646, 6.676, 18.089], [10.15, 5.54, 13.841], [2.775, 5.77, 15.448], [9.332, 2.953, 16.409], [10.413, 4.94, 18.621], [6.932, 8.42, 19.935], [6.406, 3.188, 15.031], [1.605, 1.768, 18.778], [1.217, 3.797, 14.266], [10.289, 1.256, 16.143], [3.075, 6.738, 13.45], [1.345, 2.027, 12.909], [4.484, 5.241, 13.547], [6.607, 6.821, 15.775], [5.356, 1.267, 18.917], [1.371, 6.834, 12.582], [8.349, 2.822, 12.047], [7.345, 9.767, 17.785], [2.534, 1.876, 15.998], [6.84, 4.862, 19.837]]}, "structure_after_r2SCAN": {"cell_angstrom": [10.5, 10.5, 29.0], "elements": "O O O Si O O Si Si O O O O O O Si O O Si Si O O O Si O O Si Si Si Si O O O Si Si O O O O O O O O O Si O Si O O O O O O Si Si Si O Si O Si O Si O O Si O Si Si O O O O O O O Hf O O O Hf O O O Hf O O O O Hf Hf Hf O Hf Hf Hf O Hf Hf O Hf O Hf Hf O O O Hf Hf O O O O O Hf O O O Hf O O O Hf Hf O Hf O Hf Hf O O O O O O O O O Hf O O O O O O O O Pb O Ti Ti O Pb O O O Ti Pb O Pb Ti O O O O O", "tags": "00101011101100111000011000001111010101111000110011001100011111110000110021212221121112122211212111211121221221111212221222212111111222112222121211111111111111111111", "positions_angstrom": [[1.993, 1.491, 8.739], [4.124, 2.274, 7.342], [7.289, 8.537, 12.181], [9.264, 4.665, 5.818], [0.555, 7.999, 10.107], [5.684, 2.677, 5.311], [4.718, 10.109, 9.378], [4.424, 4.406, 12.121], [1.701, 9.354, 11.964], [8.797, 4.752, 7.372], [8.749, 0.252, 12.54], [1.478, 5.741, 9.425], [2.145, 7.383, 7.802], [10.11, 0.345, 8.494], [5.823, 5.615, 9.828], [8.334, 9.214, 14.596], [3.332, 3.666, 9.546], [0.971, 0.713, 7.732], [4.201, 2.12, 5.736], [4.209, 0.537, 5.374], [8.827, 8.846, 5.827], [4.23, 2.762, 12.198], [8.675, 10.344, 9.083], [0.707, 1.694, 6.449], [6.186, 9.282, 5.807], [2.077, 8.446, 6.569], [9.853, 7.606, 6.137], [4.667, 9.713, 6.195], [4.811, 1.338, 11.622], [8.394, 3.984, 14.922], [5.699, 4.701, 11.174], [6.544, 4.708, 8.715], [0.854, 7.152, 8.767], [9.443, 3.689, 11.122], [7.365, 2.613, 7.441], [4.29, 6.037, 9.398], [4.688, 10.034, 7.783], [3.438, 9.373, 10.034], [9.399, 5.16, 11.737], [3.911, 7.839, 12.147], [3.956, 0.126, 12.29], [10.065, 7.369, 7.764], [2.804, 2.816, 5.163], [7.881, 3.848, 8.359], [4.733, 1.144, 9.998], [7.892, 1.31, 11.653], [1.689, 9.894, 7.174], [1.978, 3.761, 7.44], [0.36, 2.942, 11.138], [6.758, 6.902, 10.116], [3.549, 8.567, 5.894], [7.71, 10.076, 7.831], [3.299, 9.252, 11.663], [2.94, 5.218, 9.873], [2.926, 2.761, 8.309], [8.186, 3.61, 5.144], [1.425, 3.113, 6.055], [6.006, 9.391, 10.023], [8.537, 9.203, 12.992], [8.556, 8.945, 9.928], [7.146, 8.393, 10.556], [8.088, 0.974, 10.083], [6.341, 1.205, 12.109], [0.705, 8.092, 11.727], [9.304, 6.249, 5.401], [7.235, 2.443, 5.819], [7.643, 9.903, 6.22], [7.726, 0.898, 5.528], [8.784, 3.575, 9.628], [3.06, 5.095, 11.509], [0.268, 4.088, 5.484], [0.856, 7.983, 5.586], [7.91, 4.866, 23.516], [0.251, 4.049, 16.692], [1.366, 3.114, 23.14], [1.548, 9.175, 16.904], [7.908, 1.367, 23.512], [-0.105, 10.115, 21.754], [9.281, 8.364, 22.041], [3.81, 1.735, 19.842], [9.104, 8.368, 19.826], [-0.107, 3.116, 21.753], [2.703, 7.521, 16.249], [8.917, 1.424, 19.854], [9.192, 6.576, 17.991], [2.618, 10.122, 21.557], [3.925, 8.105, 19.848], [1.367, 10.115, 23.142], [1.367, 6.613, 23.136], [6.618, 6.614, 23.144], [4.644, 8.152, 16.178], [2.404, 3.192, 19.421], [4.033, 8.366, 22.038], [0.078, 8.213, 18.258], [2.661, 8.367, 23.508], [8.008, 10.094, 19.43], [7.649, 6.665, 19.451], [1.219, 8.14, 19.738], [6.614, 3.114, 23.14], [9.846, 8.369, 12.552], [7.543, 3.014, 19.486], [1.202, 0.705, 16.911], [0.218, 1.366, 23.568], [8.679, 3.582, 17.858], [2.661, 4.864, 23.506], [9.281, 1.365, 22.041], [8.377, 10.435, 16.202], [5.47, 8.368, 23.568], [5.143, 3.114, 21.75], [2.609, 8.072, 14.33], [6.493, 1.07, 19.66], [7.592, 1.745, 16.128], [5.127, 8.453, 18.28], [2.62, 6.616, 21.552], [3.772, 6.613, 17.864], [5.146, 6.616, 21.754], [4.028, 1.364, 22.04], [0.22, 4.867, 23.566], [9.038, 4.862, 19.898], [7.869, 10.115, 21.557], [6.616, 10.115, 23.14], [9.279, 4.865, 22.041], [7.911, 8.365, 23.514], [5.066, 4.907, 18.115], [0.22, 8.362, 23.567], [2.489, 6.636, 19.481], [2.037, 3.875, 15.85], [4.428, 10.328, 17.871], [1.221, 6.639, 17.57], [3.213, 3.795, 17.598], [5.85, 2.942, 18.104], [7.868, 6.615, 21.558], [-0.105, 6.614, 21.746], [5.469, 4.865, 23.565], [5.561, 4.824, 16.142], [1.112, 4.808, 19.404], [4.032, 4.864, 22.036], [5.467, 1.364, 23.567], [2.614, 3.11, 21.553], [2.66, 1.366, 23.516], [3.761, 4.855, 19.879], [7.865, 3.118, 21.556], [9.665, 10.05, 17.756], [5.147, 10.116, 21.748], [6.35, 6.719, 17.827], [10.031, 5.541, 13.77], [2.578, 5.748, 15.187], [9.109, 2.953, 16.159], [10.11, 4.974, 18.334], [6.611, 8.455, 19.685], [6.196, 3.199, 14.842], [1.305, 1.814, 18.48], [1.034, 3.766, 14.046], [10.062, 1.271, 15.834], [2.976, 6.661, 13.335], [1.21, 1.932, 12.837], [4.492, 5.207, 13.502], [6.306, 6.838, 15.472], [5.049, 1.314, 18.627], [1.318, 6.754, 12.412], [8.395, 2.772, 12.04], [7.105, 9.758, 17.525], [2.289, 1.86, 15.755], [6.539, 4.892, 19.57]]}, "run_times": ["melt and quench of 2 cells with the learned potential PET-MAD, 64 runs (164 atoms): 3,334 to 6,077 s each on 4 vCPUs (AMD EPYC).", "r²SCAN relaxation, 127 runs (164 atoms): 115 to 1,108 s each on 16 vCPUs (AMD EPYC, Intel Xeon).", "HSE06 single point, 4 runs (164 atoms): 477 to 693 s each on 16 vCPUs (AMD EPYC)."]}